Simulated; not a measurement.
{"formula": "Mn3FeIr12", "space_group": "P4/mmm", "property": "Bader charges", "method": {"name": "r²SCAN, with Bader's analysis of the density", "program": "our DFT code", "known_error": "In our tests on over 100 crystals, our DFT code's and VASP's mean charges of an element differed by 0.01 e in the median, and by about 0.3 e at most, in perchlorates, where our DFT code's match a calculation with all the electrons."}, "notes": ["A Bader charge is not an oxidation state: in a salt it's usually smaller, and in an alloy it also counts how the atoms share the space.", "Our own script averages the atoms' charges, and gives any maximum of the density on a bond between two like atoms of a non-metal or metalloid to those atoms.", "Electrons between the atoms, as in an electride, count as an atom's unless the density has a maximum there.", "The values leave out spin–orbit coupling.", "The remaining notes are on the crystal's structure and ground state.", "r²SCAN puts the magnetic metals Cr, Fe and Co too low in energy beside many of their compounds, so one that has been made can seem unstable, most of all where that element is among its competing phases.", "r²SCAN can give a metal moments that are too large, or that the real one lacks, and can choose the wrong order."], "structure": {"cell": {"a": 3.813, "c": 15.296}, "sites": [["Mn", "1a", 0, 0, 0], ["Mn", "2g", 0, 0, 0.2511], ["Fe", "1b", 0, 0, 0.5], ["Ir", "1c", 0.5, 0.5, 0], ["Ir", "1d", 0.5, 0.5, 0.5], ["Ir", "2h", 0.5, 0.5, 0.2504], ["Ir", "4i", 0, 0.5, 0.1254], ["Ir", "4i", 0, 0.5, 0.376]], "relaxed_in": "r²SCAN", "starting_structure": "a calculated one from the Alexandria database"}, "values": {"mean_charges_e": {"Mn": 1.03, "Fe": 0.91, "Ir": -0.33}, "mean_basin_volumes_Å3": {"Mn": 8.9, "Fe": 9.0, "Ir": 15.5}}, "ground_state": {"method": "r²SCAN", "program": "our DFT code", "energy_above_hull_meV_per_atom": 25, "magnetic_order": "ferrimagnetic"}, "run_times": {"this_property": ["Our DFT code, r²SCAN single point with Bader charges (16 atoms, 1,176 k-points, spin-polarised): 2.2 min on 16 vCPUs (Intel Xeon)."]}}